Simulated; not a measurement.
{"formula": "K2NaIBr6", "space_group": "P-1", "property": "orbital make-up of the electronic states", "method": {"name": "r²SCAN+rVV10, with Löwdin's projections of the states", "program": "our DFT code", "known_error": "In our tests on 61 crystals, our DFT code and VASP agreed within 0.05 eV on a centre and 1 point on a share nine times in ten, but another choice of orbitals often changes a share by 10 to 60% of itself, and typically moves a centre by 0.1 eV, or by 0.3 for an early metal's d and 0.7 for a metal's p."}, "notes": ["Our DFT code projects the states on free atoms' orbitals, made orthogonal by Löwdin's method, and our own script averages over energy, so counts and shares are approximate.", "A shell's centre is the mean energy of the middle 80% of its filled states, over all its element's atoms, and its marks are the means around their 10% and 90% points. Its count includes its share of the bonds, so a formally empty shell has one too.", "Energies are from the valence-band top, and states are counted down to −17 eV. A shell may have gaps between its marks, so its centre is a mean and needn't be a level. Weight in a distant band can pull a mark far out, and the centre too.", "The shares of the highest filled and the lowest empty state are means over any states that are degenerate with them. Those within 0.3 eV can differ, since a flatter band nearby can outweigh that state.", "The rest of the states lies in shells that aren't named, such as most elements' outer s, or in no orbital, as between the atoms. Most metals' empty p shells aren't projected on, so their neighbours' counts and shares take in part of that weight.", "These states are calculated without spin–orbit coupling, which would split Br 4p and I 5p.", "The remaining notes are on the crystal's structure and ground state.", "The gap of a halide in r²SCAN+rVV10 is typically 25 to 35% too narrow, by our tests.", "With spin–orbit coupling a gap in r²SCAN+rVV10 is usually too narrow, so it needn't be nearer the real one than the gap without."], "caution": "The crystal's structure or ground state is in some doubt; see the notes after the results.", "values": {"filled_shells": {"K 3p": {"electrons_per_atom": 6.0, "centre_eV": -12.35, "lower_mark_eV": -12.6, "upper_mark_eV": -12.2}, "I 5p": {"electrons_per_atom": 4.2, "centre_eV": null, "lower_mark_eV": null, "upper_mark_eV": -0.8}, "Br 4p": {"electrons_per_atom": 5.5, "centre_eV": -1.43, "lower_mark_eV": -3.5, "upper_mark_eV": -0.3}}, "shares_within_0.3_eV_of_the_valence_band_top_percent": {"Br 4p": 95, "I 5p": 2, "the rest": 3}, "shares_within_0.3_eV_of_the_conduction_band_bottom_percent": {"Br 4p": 54, "I 5p": 41, "the rest": 5}, "shares_of_the_highest_filled_state_percent": {"Br 4p": 96, "the rest": 4}, "shares_of_the_lowest_empty_state_percent": {"Br 4p": 49, "I 5p": 42, "the rest": 9}}, "structure": {"cell": {"a": 5.987, "b": 7.105, "c": 9.647, "alpha": 107.16, "beta": 123.92, "gamma": 81.73}, "sites": [["K", "2i", 0.2127, 0.7409, 0.4505], ["Na", "1a", 0, 0, 0], ["I", "1e", 0.5, 0.5, 0], ["Br", "2i", 0.1295, 0.2026, 0.3632], ["Br", "2i", 0.3146, 0.3909, 0.1693], ["Br", "2i", 0.5489, 0.8761, 0.1764]], "relaxed_in": "r²SCAN+rVV10", "starting_structure": "a calculated one from the Alexandria database"}, "ground_state": {"method": "r²SCAN+rVV10", "program": "our DFT code", "energy_above_hull_meV_per_atom": 66, "magnetic_order": "none"}, "notes_on_the_results": {"notes": ["Part of I 5p lies far down, among the s bands, which pull its lower mark down to −7.1 eV, and can pull its centre too, which comes out at −3.81 eV, so neither is given as a value.", "The highest energy at which K 3p holds most of the states is −12.13 eV, and the next band begins 6.85 eV above that.", "The remaining notes are on the crystal's structure and ground state.", "The crystal's relaxation moved far from the starting structure."]}, "run_times": {"this_property": ["Our DFT code, r²SCAN+rVV10 single point with density of states (10 atoms, 80 k-points, 560-point k-mesh for the density of states): 62 s on 16 vCPUs (Intel Xeon)."]}}